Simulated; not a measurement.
{"material": "amorphous SiO₂/largely crystalline HfO₂ with an oxide layer of 75% B and 25% La", "family": "dipole layers between amorphous silica and largely crystalline hafnia", "design": {"dopant": "B", "codopant": "La", "share": 25}, "added_cations_1e14_per_cm2": {"B": 5.44, "La": 1.81}, "method": "Learned potentials made this structure. NEP89 quenched the two films, and PET-MAD relaxed them, and then, with every mass set to 25 u, melted the middle of the stack at 5000 K, held it at 3200 K for 4.5 ps, cooled it to 1400 K in 9 ps and then to 100 K, and relaxed it. r²SCAN at 500 eV (PAW, Γ point, dipole correction) then relaxed it for up to 12 steps, towards 0.12 eV/Å. Atoms tagged 0 stayed where the potentials put them, and those tagged 2 moved as one body. The undoped stacks' and crystalline oxides' values were calculated beforehand in the DFT code, with the same PAW files. A threshold shift is the vacuum step of a blank, which is the same stack with a layer of HfO₂, less this stack's.", "check_against_measurements": "This method missed its check: for six elements, differences between mean shifts were 0.32 V off, where 0.25 was allowed and predicting no change gives 0.44. That supports a large change's direction, and not its size. The other quantities are unchecked.", "limits": "There is no silicon channel, gate metal or fixed charge, and the layer was put at the interface by hand. The potentials have no explicit long-range electrostatics. PET-MAD's energies favour large dipoles more than r²SCAN's do, so it probably exaggerates differences between layers. The slab's free faces can set its gap. The melt's height is fixed by an assumed volume for each oxide, which the added thickness mostly repeats.", "note": "This is one small glass. Its step scatters from glass to glass by 0.6 to 1.2 V, depending on the layer, so only the mean of many is a prediction. A state's shares are as the DFT code divides it among the atoms, and another division would give other shares.", "zero_of_the_shifts": "The blank only adds HfO₂ to HfO₂, which should shift nothing, yet its vacuum step lies 0.26 ± 0.05 V from that of the stack with no layer, for an unknown cause. So the zero of these shifts is unsure by about that much, and those from the blank were mostly more negative than the measured ones.", "threshold_shift_of_all_cells_V": {"mean": -0.348, "standard_error": 0.078, "cells": 126, "mean_from_the_stack_with_no_layer": -0.085}, "r2SCAN": {"vacuum_step_hafnia_less_silica_eV": -0.742, "slab_gap_eV": 3.831, "highest_filled_state_shares": {"O": 0.96, "Si": 0.0, "Hf": 0.04, "B": 0.0, "La": 0.0}, "lowest_empty_state_shares": {"O": 0.46, "Si": 0.0, "Hf": 0.52, "B": 0.0, "La": 0.01}, "threshold_shift_V": -0.954, "largest_force_left_eV_per_angstrom": 0.109, "dopants": {"B": {"effective_coordination_number": 3.11, "oxygen_bond_angstrom": 1.384, "share_of_its_oxygens_on_Si": 0.5, "share_of_its_oxygens_on_Hf": 0.25}, "La": {"effective_coordination_number": 4.43, "oxygen_bond_angstrom": 2.336, "share_of_its_oxygens_on_Si": 0.4, "share_of_its_oxygens_on_Hf": 0.4}}, "Si_O_Si_bridges": 39, "oxygens_on_one_Si": 18, "O_O_bonds": 0}, "structure_from_the_learned_potentials": {"cell_angstrom": [10.5, 10.5, 29.0], "elements": "O O O O O Si Si O O O O O O O Si O O Si O O O Si Si Si Si O O Si O O O Si O Si O O O O O O O Si O O O Si O Si O O Si Si O O Si O Si O O Si Si O O O Si O Si O O Si O Si O O O O Hf Hf O Hf Hf O O O O O O O O Hf O O Hf Hf O Hf O Hf Hf O O O Hf O Hf Hf O Hf O Hf O O O O Hf O Hf Hf O Hf O Hf O Hf O O O O O O O O O O O O O O O Hf Hf Hf O O O O O O B O B O La O La B B O O O O B O B", "tags": "00010000110000011110000101110100111110010010011010111110110100111001111021121221221111122221212221111121122211212212122211121112221211222121211211111111111111111111", "positions_angstrom": [[8.595, 2.858, 5.313], [7.49, 2.323, 7.623], [4.572, 2.184, 7.907], [1.944, 2.916, 16.225], [8.938, 7.068, 8.564], [7.246, 3.088, 6.214], [4.482, 1.883, 6.318], [7.182, 4.684, 6.496], [6.206, 3.531, 12.263], [6.159, 2.005, 10.119], [0.291, 10.341, 7.977], [3.583, 8.041, 5.861], [9.866, 8.601, 6.271], [5.073, 6.066, 6.425], [10.054, 2.414, 5.915], [8.329, 2.269, 11.696], [6.715, 2.401, 17.386], [4.623, 1.782, 9.511], [4.624, 10.16, 14.407], [5.875, 2.416, 5.634], [7.478, 7.368, 6.463], [3.532, 6.531, 6.465], [8.811, 2.454, 8.545], [5.485, 7.926, 11.041], [6.568, 6.095, 7.0], [8.937, 3.812, 9.382], [4.436, 8.152, 9.869], [10.448, 0.815, 13.599], [2.935, 6.519, 7.986], [3.099, 5.128, 10.254], [10.207, 0.818, 5.577], [3.209, 9.513, 6.449], [2.861, 5.881, 15.892], [0.781, 9.371, 11.478], [2.16, 9.302, 10.605], [3.974, 5.154, 13.238], [8.978, 1.139, 9.448], [2.65, 5.409, 5.651], [6.499, 6.269, 8.621], [4.345, 0.213, 9.77], [4.184, 0.282, 6.073], [2.167, 3.931, 6.192], [0.686, 5.486, 9.447], [8.343, 9.506, 8.09], [10.048, 2.59, 7.525], [7.729, 6.759, 9.615], [10.341, 4.135, 11.545], [9.527, 10.202, 8.987], [8.62, 5.871, 10.656], [0.786, 3.398, 5.489], [9.316, 3.267, 12.491], [4.22, 5.014, 16.1], [10.056, 9.45, 10.358], [7.032, 7.912, 10.52], [8.01, 3.106, 18.056], [2.064, 4.099, 7.827], [3.449, 9.394, 9.607], [5.098, 6.523, 11.679], [1.741, 9.798, 5.853], [9.859, 4.907, 10.142], [8.673, 8.107, 7.295], [3.147, 9.31, 8.051], [0.598, 8.194, 12.587], [5.267, 9.076, 12.143], [5.779, 10.062, 13.287], [3.262, 2.797, 5.788], [2.335, 5.307, 8.897], [6.187, 0.967, 12.622], [3.607, 2.526, 10.491], [6.713, 2.112, 11.62], [7.073, 9.33, 13.964], [0.245, 10.005, 6.387], [3.963, 2.719, 23.62], [0.889, 8.44, 15.097], [5.225, 2.847, 20.055], [1.522, 2.718, 23.681], [0.932, 3.082, 17.912], [2.671, 4.468, 23.255], [9.171, 7.968, 21.666], [0.766, 9.888, 16.616], [0.082, 6.217, 22.156], [9.212, 9.723, 23.617], [9.425, 10.01, 17.537], [5.418, 5.863, 19.914], [0.315, 9.962, 20.07], [5.955, 10.142, 17.606], [5.673, 5.711, 15.916], [9.211, 2.722, 23.619], [6.77, 2.72, 23.674], [2.67, 0.968, 23.254], [6.451, 0.97, 21.856], [4.443, 4.784, 17.721], [7.917, 4.469, 23.248], [6.112, 1.367, 18.982], [1.521, 9.716, 23.68], [0.084, 2.72, 22.151], [9.174, 0.976, 21.663], [4.039, 9.587, 17.832], [2.215, 0.945, 19.819], [2.659, 6.037, 19.635], [4.095, 0.892, 18.794], [7.686, 7.307, 18.956], [2.67, 7.966, 23.257], [1.499, 8.115, 17.64], [3.906, 4.458, 19.625], [5.332, 6.22, 22.146], [6.447, 4.47, 21.857], [7.918, 7.969, 23.249], [9.159, 8.356, 14.05], [9.45, 0.848, 19.4], [3.923, 0.97, 21.669], [7.94, 2.434, 19.549], [6.771, 6.22, 23.672], [3.964, 9.722, 23.626], [1.032, 6.605, 16.16], [3.922, 7.974, 21.67], [1.813, 7.716, 19.682], [7.92, 0.97, 23.246], [1.199, 0.969, 21.865], [0.086, 9.717, 22.15], [0.08, 6.637, 19.963], [9.318, 6.119, 18.565], [1.236, 0.868, 18.006], [5.333, 2.72, 22.148], [6.375, 5.57, 13.346], [0.402, 5.024, 17.561], [0.276, 2.328, 19.946], [1.197, 4.47, 21.869], [1.523, 6.217, 23.687], [3.966, 6.22, 23.623], [9.533, 7.119, 16.906], [6.771, 9.72, 23.674], [4.572, 7.741, 18.075], [7.59, 10.4, 19.476], [9.168, 4.476, 21.664], [3.919, 4.474, 21.667], [9.212, 6.219, 23.628], [6.908, 7.794, 16.568], [1.199, 7.964, 21.868], [7.686, 9.042, 17.899], [5.332, 9.721, 22.151], [5.928, 6.369, 18.024], [9.46, 2.487, 17.592], [6.448, 7.971, 21.858], [2.862, 9.482, 19.556], [2.524, 2.977, 19.181], [3.016, 10.128, 16.135], [4.088, 3.537, 15.417], [8.432, 9.48, 13.8], [8.947, 0.18, 13.459], [3.6, 0.287, 15.055], [8.289, 4.242, 13.344], [2.666, 3.826, 11.957], [0.056, 6.449, 14.346], [7.921, 6.53, 15.076], [3.048, 2.669, 15.502], [5.046, 5.753, 12.78], [0.834, 0.283, 12.342], [3.206, 1.538, 14.683], [10.33, 2.44, 13.422], [7.904, 4.735, 17.97], [0.13, 7.869, 13.94], [0.455, 0.559, 15.08], [6.959, 4.407, 12.966]]}, "structure_after_r2SCAN": {"cell_angstrom": [10.5, 10.5, 29.0], "elements": "O O O O O Si Si O O O O O O O Si O O Si O O O Si Si Si Si O O Si O O O Si O Si O O O O O O O Si O O O Si O Si O O Si Si O O Si O Si O O Si Si O O O Si O Si O O Si O Si O O O O Hf Hf O Hf Hf O O O O O O O O Hf O O Hf Hf O Hf O Hf Hf O O O Hf O Hf Hf O Hf O Hf O O O O Hf O Hf Hf O Hf O Hf O Hf O O O O O O O O O O O O O O O Hf Hf Hf O O O O O O B O B O La O La B B O O O O B O B", "tags": "00010000110000011110000101110100111110010010011010111110110100111001111021121221221111122221212221111121122211212212122211121112221211222121211211111111111111111111", "positions_angstrom": [[8.595, 2.858, 5.313], [7.49, 2.323, 7.623], [4.572, 2.184, 7.907], [2.3, 3.083, 16.025], [8.938, 7.068, 8.564], [7.246, 3.088, 6.214], [4.482, 1.883, 6.318], [7.182, 4.684, 6.496], [6.358, 3.58, 12.229], [6.249, 2.074, 10.077], [0.291, 10.341, 7.977], [3.583, 8.041, 5.861], [9.866, 8.601, 6.271], [5.073, 6.066, 6.425], [10.054, 2.414, 5.915], [8.463, 2.3, 11.664], [7.131, 2.528, 17.195], [4.706, 1.802, 9.506], [4.912, 10.213, 14.378], [5.875, 2.416, 5.634], [7.478, 7.368, 6.463], [3.532, 6.531, 6.465], [8.811, 2.454, 8.545], [5.54, 7.957, 10.997], [6.568, 6.095, 7.0], [8.946, 3.829, 9.358], [4.493, 8.176, 9.826], [10.635, 0.909, 13.571], [2.935, 6.519, 7.986], [3.056, 5.119, 10.274], [10.207, 0.818, 5.577], [3.209, 9.513, 6.449], [3.195, 5.977, 15.806], [0.867, 9.434, 11.423], [2.236, 9.382, 10.557], [4.173, 5.153, 13.217], [8.976, 1.138, 9.442], [2.65, 5.409, 5.651], [6.499, 6.269, 8.621], [4.465, 0.223, 9.728], [4.184, 0.282, 6.073], [2.167, 3.931, 6.192], [0.678, 5.542, 9.364], [8.343, 9.506, 8.09], [10.048, 2.59, 7.525], [7.737, 6.756, 9.61], [10.43, 4.172, 11.466], [9.527, 10.202, 8.987], [8.636, 5.869, 10.645], [0.786, 3.398, 5.489], [9.445, 3.307, 12.443], [4.58, 5.15, 15.986], [10.098, 9.47, 10.35], [7.087, 7.95, 10.483], [8.423, 3.26, 17.843], [2.064, 4.099, 7.827], [3.526, 9.432, 9.582], [5.175, 6.538, 11.605], [1.741, 9.798, 5.853], [9.884, 4.934, 10.09], [8.673, 8.107, 7.295], [3.147, 9.31, 8.051], [0.77, 8.257, 12.531], [5.331, 9.108, 12.094], [5.98, 10.074, 13.187], [3.262, 2.797, 5.788], [2.335, 5.307, 8.897], [6.344, 0.985, 12.523], [3.695, 2.52, 10.505], [6.843, 2.166, 11.565], [7.291, 9.316, 13.775], [0.245, 10.005, 6.387], [4.432, 2.899, 23.459], [1.182, 8.558, 14.997], [5.669, 3.011, 19.891], [1.991, 2.899, 23.52], [1.336, 3.237, 17.748], [3.14, 4.648, 23.094], [9.64, 8.148, 21.505], [1.151, 10.027, 16.522], [0.552, 6.397, 21.995], [9.681, 9.903, 23.456], [9.824, 10.177, 17.424], [5.85, 6.016, 19.769], [0.758, 10.137, 19.915], [6.391, 10.264, 17.492], [5.996, 5.903, 15.76], [9.68, 2.902, 23.458], [7.239, 2.9, 23.513], [3.139, 1.148, 23.093], [6.92, 1.15, 21.695], [4.861, 4.945, 17.594], [8.386, 4.65, 23.087], [6.542, 1.524, 18.821], [1.991, 9.896, 23.518], [0.554, 2.9, 21.99], [9.643, 1.156, 21.502], [4.465, 9.755, 17.677], [2.659, 1.127, 19.658], [3.097, 6.199, 19.504], [4.527, 1.067, 18.612], [8.064, 7.442, 18.866], [3.14, 8.147, 23.096], [1.916, 8.27, 17.502], [4.332, 4.603, 19.488], [5.802, 6.4, 21.985], [6.916, 4.65, 21.696], [8.387, 8.149, 23.088], [9.403, 8.443, 14.043], [9.885, 1.012, 19.259], [4.392, 1.15, 21.508], [8.369, 2.62, 19.351], [7.24, 6.401, 23.511], [4.433, 9.902, 23.465], [1.376, 6.742, 16.103], [4.391, 8.154, 21.508], [2.268, 7.882, 19.547], [8.389, 1.15, 23.085], [1.668, 1.149, 21.704], [0.555, 9.898, 21.989], [0.53, 6.809, 19.809], [9.688, 6.249, 18.504], [1.619, 1.044, 17.873], [5.802, 2.9, 21.986], [6.561, 5.662, 13.235], [0.778, 5.179, 17.466], [0.703, 2.508, 19.786], [1.666, 4.651, 21.708], [1.993, 6.398, 23.526], [4.436, 6.4, 23.462], [9.917, 7.292, 16.889], [7.241, 9.901, 23.513], [4.941, 7.898, 17.942], [8.023, 10.559, 19.35], [9.637, 4.656, 21.503], [4.389, 4.654, 21.506], [9.681, 6.399, 23.467], [7.319, 7.915, 16.471], [1.668, 8.144, 21.707], [8.121, 9.165, 17.802], [5.802, 9.901, 21.99], [6.308, 6.538, 17.892], [9.877, 2.664, 17.384], [6.918, 8.151, 21.696], [3.297, 9.666, 19.39], [2.947, 3.146, 18.998], [3.324, 10.338, 16.059], [4.513, 3.634, 15.378], [8.645, 9.538, 13.773], [9.125, 0.285, 13.557], [3.916, 0.431, 14.958], [8.437, 4.29, 13.303], [2.779, 3.811, 12.004], [0.315, 6.541, 14.328], [8.247, 6.552, 14.998], [3.441, 2.805, 15.376], [5.209, 5.791, 12.723], [0.911, 0.365, 12.252], [3.588, 1.684, 14.534], [10.498, 2.533, 13.372], [8.299, 4.892, 17.715], [0.378, 7.96, 13.908], [0.807, 0.698, 14.984], [7.113, 4.474, 12.907]]}, "run_times": ["melt and quench of 2 cells with the learned potential PET-MAD, 64 runs (164 atoms): 2,804 to 8,060 s each on 4 vCPUs (AMD EPYC, Intel Xeon).", "r²SCAN relaxation, 128 runs (164 atoms): 140 to 1,223 s each on 16 vCPUs (AMD EPYC, Intel Xeon).", "HSE06 single point, 4 runs (164 atoms): 433 to 554 s each on 16 vCPUs (AMD EPYC)."]}